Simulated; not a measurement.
{"formula": "Ca6HfO8", "space_group": "Fm-3m", "property": "spin–orbit splittings at the band edges", "method": {"name": "r²SCAN with spin–orbit coupling", "program": "dft", "known_error": "In our tests on 11 semiconductors with no atom heavier than tellurium, r²SCAN's split-off energies were typically 5% under the measured ones (in Carrier and Wei, arXiv:cond-mat/0403409), while its gaps are usually too narrow, and its spin splittings have had only one test against measurement (Sakano et al., arXiv:1205.3005)."}, "notes": ["The bands, and so the gap, were made self-consistent with spin–orbit coupling, with no atom moved.", "The crystal has an inversion, which with time reversal keeps every level twofold, so no band's spins are split.", "The remaining notes are on the crystal's structure and ground state.", "The gap in r²SCAN is typically 20 to 30% too narrow, by our tests."], "structure": {"cell": {"a": 9.529}, "sites": [["Ca", "24d", 0, 0.25, 0.25], ["Hf", "4a", 0, 0, 0], ["O", "8c", 0.25, 0.25, 0.25], ["O", "24e", 0.2202, 0, 0]], "relaxed_in": "r²SCAN", "starting_structure": "a calculated one from the Materials Project"}, "values": {"r²SCAN_gap_without_the_coupling_eV": 4.7, "r²SCAN_gap_with_the_coupling_eV": 4.66, "valence_top_at": "Γ", "conduction_bottom_at": "Γ", "valence_split_off_energy_eV": 0.082, "valence_spin_splitting_meV": 0, "valence_spin_splitting_coefficient_α_eV_Å": 0, "conduction_split_off_energy_eV": 0.039, "conduction_spin_splitting_meV": 0, "conduction_spin_splitting_coefficient_α_eV_Å": 0}, "ground_state": {"method": "r²SCAN", "program": "dft", "energy_above_hull_meV_per_atom": 12, "magnetic_order": "none"}, "notes_on_the_results": {"notes": ["Without the coupling, the valence edge at Γ is a threefold level. With it, the edge there is fourfold, counting spins, and a twofold level lies 82 meV lower, which is the split-off energy.", "Without the coupling, the conduction edge at Γ is a threefold level. With it, the edge there is fourfold, counting spins, and a twofold level lies 39 meV higher, which is the split-off energy."]}, "run_times": {"this_property": ["r²SCAN+SOC single point with band energies (15 atoms, 4×4×4 k-mesh, with a search for the band edges): 35 s on 16 vCPUs (AMD EPYC)."]}}